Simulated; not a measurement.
{"formula": "Fe6RhPt", "space_group": "P4/mmm", "property": "electric field gradients and quadrupole couplings", "method": {"name": "r²SCAN", "program": "dft", "known_error": "These runs use the DFT code's usual PAW data, as the ground state did."}, "notes": ["The gradients are for atoms at rest. Vzz is the tensor's principal value of largest size. A site's number counts its element's sites in the structure's order.", "Spin–orbit coupling is left out, which can move the gradients at and beside Pt. In our tests it moved some heavy elements' by next to nothing, and Bi's in Bi₂Se₃ by over half.", "We haven't compared a gradient at Pt with measurement, so the known error doesn't cover it.", "The gradients are those of the magnetic state, whose order, uneven filling of the orbitals or slight distortion can give a site a gradient or an asymmetry that the structure's symmetry forbids. Where it makes a site's atoms differ, the largest is given.", "The remaining notes are on the crystal's structure and ground state.", "r²SCAN puts the magnetic metals Cr, Fe and Co too low in energy beside many of their compounds, so one that has been made can seem unstable, most of all where that element is among its competing phases.", "The magnetic orders were compared without spin–orbit coupling, which is strong on Rh, and can change which is lowest.", "r²SCAN can give a metal moments that are too large, or that the real one lacks, and can choose the wrong order."], "caution": "Some of these results are doubtful; see the notes after them.", "values": {"sites": {"Fe1": {"Vzz_1e21_V_per_m2": -1.06, "asymmetry": 0.0}, "Fe2": {"Vzz_1e21_V_per_m2": -2.13, "asymmetry": 0.0}, "Fe3": {"Vzz_1e21_V_per_m2": -1.88, "asymmetry": 0.73}, "Rh": {"Vzz_1e21_V_per_m2": 5.09, "asymmetry": 0.0}, "Pt": {"Vzz_1e21_V_per_m2": 5.37, "asymmetry": 0.0, "Vzz_axis": "along c"}}}, "structure": {"cell": {"a": 4.186, "c": 5.846}, "sites": [["Fe", "1a", 0, 0, 0], ["Fe", "1b", 0, 0, 0.5], ["Fe", "4i", 0, 0.5, 0.246], ["Rh", "1c", 0.5, 0.5, 0], ["Pt", "1d", 0.5, 0.5, 0.5]], "relaxed_in": "r²SCAN", "starting_structure": "a guess, made by putting other elements into another crystal's structure, and relaxing or resizing it with learned potentials"}, "ground_state": {"method": "r²SCAN", "program": "dft", "energy_above_hull_meV_per_atom": 19, "magnetic_order": "ferromagnetic"}, "notes_on_the_results": {"notes": ["By Löwdin's projections in the DFT code, Pt's d orbitals hold 9.00 electrons, and dxy + dx²−y² − (dxz + dyz)/2 − dz² is +0.03, with z along the axis of Vzz. These counts move charge from anions to cations, so they compare only between sites with like neighbours, and to about 0.03 electron. A positive imbalance makes Vzz more positive, but uneven p orbitals, which aren't counted, often outweigh it.", "The gradient at Pt is what is left of large parts that cancel.", "At Fe1, Fe2, Fe3 and Rh, a coarser mesh of k-points may change the gradient by up to a quarter, or by 0.04 × 10²¹ V/m² where it is small.", "The remaining notes are on the crystal's structure and ground state.", "The crystal's relaxation moved far from the starting structure."]}, "run_times": {"this_property": ["r²SCAN single point with electric field gradients (8 atoms, 3,872 k-points, spin-polarised): 1.9 min on 16 vCPUs (Intel Xeon).", "r²SCAN single point with electric field gradients on a coarser k-mesh as a check (8 atoms, 1,792 k-points, spin-polarised): 1.9 min on 4 vCPUs (Intel Xeon).", "r²SCAN single point (8 atoms, 864 k-points, spin-polarised): 44 s on 4 vCPUs (AMD EPYC).", "Together these used 41 vCPU-minutes."]}}